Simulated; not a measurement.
{"formula": "WCo2Ir", "space_group": "Ama2", "property": "plasma frequency and Fermi velocity", "method": {"name": "r²SCAN", "program": "The DFT code and BoltzTraP2 26.3.1", "known_error": "In our tests on 28 metals, its plasma frequencies missed the measured ones by 13% in the median and were mostly too high, most of all in the magnets Fe and FeSn, at 1.7 and 2.6 times the measured."}, "notes": ["BoltzTraP2 interpolated the bands from 732 irreducible k-points. The sums over the Fermi surface are at 300 K, without spin–orbit coupling. The plasma frequency is Drude's, unscreened. All electrons are taken to have one mean free path λ, which isn't calculated. Correlations that make electrons heavier are left out.", "These are the figures of the magnetic order that is given, and can change much with that order.", "The remaining notes are on the crystal's structure and ground state.", "r²SCAN puts the magnetic metals Cr, Fe and Co too low in energy beside many of their compounds, so one that has been made can seem unstable, most of all where that element is among its competing phases.", "r²SCAN can give a metal moments that are too large, or that the real one lacks, and can choose the wrong order."], "caution": "The crystal's structure or ground state is in some doubt; see the notes after the results.", "structure": {"cell": {"a": 4.243, "b": 9.183, "c": 5.214}, "sites": [["W", "4b", 0.25, 0.1688, 0], ["Co", "4b", 0.25, 0.1636, 0.4871], ["Co", "4b", 0.25, 0.4188, 0.7442], ["Ir", "4b", 0.25, 0.4132, 0.2357]], "relaxed_in": "r²SCAN", "starting_structure": "a calculated one from the Open Quantum Materials Database"}, "values": {"plasma_frequency_eV": 2.16, "rms_fermi_velocity_1e5_m_per_s": 1.92, "resistivity_times_mean_free_path_1e-16_ohm_m2": 24.8, "lowest_plasma_frequency_eV": 1.98, "highest_plasma_frequency_eV": 2.4, "resistivity_times_mean_free_path_along_best_axis_1e-16_ohm_m2": 20.7, "resistivity_times_mean_free_path_along_worst_axis_1e-16_ohm_m2": 29.9}, "ground_state": {"method": "r²SCAN", "program": "dft", "energy_above_hull_meV_per_atom": 85, "magnetic_order": "antiferromagnetic", "kind_of_order_is_decided_in_this_method": false}, "notes_on_the_results": {"notes": ["The plasma frequency is 2.40 eV along a, 2.07 along b and 1.98 along c, with a root mean square of 2.16. On their own k-mesh, these sums have 0.62 states per eV and atom at the Fermi level.", "The resistivity times λ is 20.7 × 10⁻¹⁶ Ω m² along a, 25.6 along b and 29.9 along c, with a harmonic mean of 24.8.", "The remaining notes are on the crystal's structure and ground state.", "Another structure of this formula, one from OQMD in space group Cmcm, lies 35 meV per atom below the crystal.", "The magnetic order is undecided, since the lowest states are too close to rank with confidence.", "In its magnetic order, a distortion strains the crystal by up to 0.3%, which is averaged out in the structure that is given."]}, "run_times": {"this_property": ["r²SCAN single point with band energies, 6 runs (16 atoms, 432 k-points, spin-polarised): from 83 s (bands at 110 k-points) to 3.7 min (bands at 366 k-points) on 16 vCPUs (Intel Xeon), summing to 16 min.", "BoltzTraP2, band interpolation and Boltzmann transport, 3 runs (16 atoms, 20 bands): from 6 s (276 irreducible k-points) to 12 s (732 irreducible k-points) on 4 vCPUs (Intel Xeon), summing to 25 s.", "Together these used 4.3 vCPU-hours."]}}